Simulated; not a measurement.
{"formula": "Cs6SnCl8", "space_group": "R-3", "property": "effective masses", "method": {"name": "r²SCAN+rVV10 without spin–orbit coupling or phonons, as the bare bands' conductivity masses, averaged over each edge's carriers at 300 K", "program": "The DFT code and BoltzTraP2 26.3.1"}, "notes": ["A carrier's mass is the harmonic mean over directions.", "The distance to the next band is the least at one k-point, among the states within 0.1 eV of the edge.", "A density-of-states mass gives the effective density of states at 300 K, and can lie under the conductivity mass where a band isn't parabolic.", "Spin–orbit coupling on its heavy atoms can change the masses markedly.", "Values are capped at 50 mₑ. A heavier mass is only rough, and the interpolation's noise can make it far too light.", "Coordinates of k are in the reciprocal axes of the conventional cell.", "The remaining notes are on the crystal's structure and ground state.", "The gap of a halide in r²SCAN+rVV10 is typically 25 to 35% too narrow, by our tests.", "With spin–orbit coupling a gap in r²SCAN+rVV10 is usually too narrow, so it needn't be nearer the real one than the gap without."], "caution": "Some of these results are doubtful; see the notes after them.", "values": {"electron_mass_mₑ": 3.1, "electron_masses_by_direction_mₑ": {"in the ab plane": 2.3, "along c": 8.7}, "electron_density_of_states_mass_mₑ": 5.7, "effective_density_of_conduction_states_at_300_K_per_cm3": 3.4e+20, "conduction_bottom_at": "zone-boundary point k = (0, 0, 1.5)", "distance_to_the_next_conduction_band_eV": 0.03, "hole_mass_mₑ": 25, "hole_masses_by_direction_mₑ": {"in the ab plane": 19, "along c": "over 50"}, "hole_density_of_states_mass_mₑ": 11, "effective_density_of_valence_states_at_300_K_per_cm3": 9.7e+20, "valence_top_at": "near k = (0, 0, 1)", "distance_to_the_next_valence_band_eV": 1.17}, "structure": {"cell": {"a": 9.893, "c": 19.935}, "sites": [["Cs", "18f", 0.0174, 0.4083, 0.9171], ["Sn", "3a", 0, 0, 0], ["Cl", "6c", 0, 0, 0.3444], ["Cl", "18f", 0.0082, 0.2437, 0.0803]], "relaxed_in": "r²SCAN+rVV10", "starting_structure": "a calculated one from the Alexandria database"}, "ground_state": {"method": "r²SCAN+rVV10", "program": "dft", "energy_above_hull_meV_per_atom": 39, "magnetic_order": "none"}, "notes_on_the_results": {"notes": ["The conduction band comes within 0.02 eV of its bottom at a point near k = (0, 0, 1) too.", "Holes, whose edge lies at a point near k = (0, 0, 1): 19.1 mₑ in the ab plane and 61 along c, with a harmonic mean of 24.8. Their density-of-states mass, with all bands and valleys, is 11.5 mₑ. At the edge's own wavevector, the next band lies 1.20 eV lower. Among the states within 0.1 eV of the edge, that vertical distance falls to about 1.17 eV.", "HSE06 puts the valence top at zone-boundary point k = (0, 0, 1.5), so the holes' masses may differ from these."], "on_the_method": {"known_error": "We have no test on bands as narrow as its electrons' and holes', whose masses depend strongly on the functional, and whose real carriers often hop as small polarons."}}, "run_times": {"this_property": ["r²SCAN+rVV10 single point with band energies, 5 runs (15 atoms, 3×3×3 k-mesh): from 15 s (bands at 23 k-points) to 49 s (bands at 320 k-points) on 16 vCPUs (Intel Xeon), summing to 2.9 min.", "r²SCAN+rVV10 single point with band energies (15 atoms, 3×3×3 k-mesh, bands at 1 k-point): 13 s on 4 vCPUs (Intel Xeon).", "BoltzTraP2, band interpolation and Boltzmann transport (15 atoms, 5 bands, 443 irreducible k-points): 7 s on 4 vCPUs (Intel Xeon).", "Together these used 47 vCPU-minutes."]}}